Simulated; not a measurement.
{"step": "MoHCp2* → MoCp2* + H*", "abbreviations": {"Cp": "cyclopentadienyl, C5H5"}, "face": "tetragonal MoSi₂(112)", "about": "Part of a network of reactions for the thermal atomic layer deposition of MoSi2 on itself. The slab was cut from the crystal at rev-vdW-DF2's lattice (a = 3.215, c = 7.867 Å), and is 8.3 Å thick, with its lowest 57% of atoms held and Si outermost. In rev-vdW-DF2 it had the lowest surface energy of 19 endings of 9 low-index faces that aren't polar, each in its smallest cell, at chemical potentials midway between those of the film's equilibria with its two neighbouring solids. In rev-vdW-DF2's tests of this slab with Cl, CO and an adatom, a finer k-mesh than the energies' moved an energy of adsorption by up to 0.02 eV (1.8%), a wider cell (where the site was the same) by 0.03 eV (2.3%), and more held layers by 0.09 eV (7.4%), where the percentages are of those energies' mean size. Its outer atoms shift off their symmetric places, in patterns that lie within 0.02 eV a cell of one another. The film is taken to be this form of the crystal, though it may grow in another, or be amorphous.", "method": "Plane-wave PAW DFT in our DFT code. rev-vdW-DF2 made the structures and vibrations, from starts that learned potentials proposed, and r²SCAN+rVV10, optB88-vdW and RPBE are single points on those structures. optB88-vdW is close kin to rev-vdW-DF2, so their agreement shows little, and RPBE has no dispersion, so it binds large fragments too weakly. A star marks what is adsorbed. Each fragment is alone in its cell on a clean face, where a film that grows is crowded and rough. Energies are electronic, with no zero-point energy unless they say so. The slab is Mo32Si80, with its lowest 64 atoms held, in a cell of 1.65 nm² by 25 Å, with a dipole correction. Its k-mesh is 2×2 shifted for structures and 2×2 shifted for energies, which are extrapolated from a Gaussian smearing of 0.2 eV. Each energy had a search for lower electronic states. rev-vdW-DF2's also tested for a magnet, and the other methods have spin only where it found one. Wavenumbers are with the slab held still, so by the reduced mass the stretch of a bond to one of its atoms is too low, by up to about half where that atom is much the lighter. Reactants and products are each at their lowest found, and apart, from runs that aren't among those timed here. Atoms count as bonded within 1.22 times the sum of their covalent radii plus 0.1 Å, and hollows of different stacking aren't told apart.", "search": "The learned potential PET-MAD began 18 scans and 40 guesses with the bonds half made, and refined the lowest, which it also tried at 24 other places. Another learned potential climbed from 32 copies of the lowest tops. DFT tried 2 of the lowest paths, and a lower one may exist. Moves between sites and conformers are taken to be faster than the step. One calculator jumped between all these structures, which is the likely cause of any warning on its trajectory's energy.", "known_errors": ["Against 15 barriers of small molecules on Ru, Rh, Ir and NiAl, derived from measurements (three are those of functionals that match molecular beams, one of them RPBE), the mean absolute error was 0.41 eV (46% of the mean size) in rev-vdW-DF2, 0.50 (55%) in r²SCAN+rVV10, 0.35 (39%) in optB88-vdW and 0.16 (18%) in RPBE. On average rev-vdW-DF2 put the 7 from the gas 0.56 eV (77%) too low, the 5 splittings on the surface 0.29 eV (31%) too low and the 3 recombinations 0.28 eV (22%) too high. In rev-vdW-DF2, 29 differences between them of over 0.2 eV (0.87 on average) were 58% off, and 86% had the right sign. So rev-vdW-DF2 missed our pass mark (0.2 eV and 25%, with differences under 50% off and 85% right in sign). RPBE met it. Trends between faces are barely tested. No measured case had a halogen, a precursor or a large ligand, or was on Mo or a silicide.", "In all 26 whole reactions that were checked against tabulated enthalpies (of metal halides, carbonyls and RuO₄), all four methods put the way from the gaseous precursor to the film too far uphill, by a mean 1.6 to 1.9 eV a molecule (47% to 57% of the mean size). Their spread doesn't show this error, and how it's shared among the steps is unknown.", "A random 162 steps were searched again on PET-MAD alone, about three times as hard and from another seed. In rev-vdW-DF2 its top was over 0.1 eV lower (about 14% of a typical barrier) in 24, and that much higher in 11. Only 10 of the lower ones were converged saddles that lead to the products, and those were at most 0.5 eV lower.", "As a test of the program alone, VASP made r²SCAN+rVV10 single points on the same structures for 1099 steps of smaller fragments without spin. Its barriers differed from our DFT code's by a mean 0.004 eV (0.6% of their mean size), and by at most 0.03."], "outcome": "The top is a saddle that was converged on DFT's forces, with a negative curvature along its mode. DFT relaxations from its two sides gave the structures before and after it. Those could stop at 0.05 eV/Å, so either may be a shelf and no true minimum.", "top_above_the_reactants_eV": {"rev-vdW-DF2": 0.35, "r²SCAN+rVV10": 0.35, "optB88-vdW": 0.36, "RPBE": 0.31, "range": "0.05 eV, 15% of their mean size (0.01 eV without RPBE)"}, "reaction_energy_eV": {"rev-vdW-DF2": -0.37, "r²SCAN+rVV10": -0.46, "optB88-vdW": -0.42, "RPBE": -0.48, "range": "0.11 eV, 25% of their mean size (0.09 eV without RPBE)", "signs": "agree"}, "rates": {"about": "By transition-state theory, at kT/h over the highest in free energy of the top and the two sides, with no tunnelling, diffusion or count of equivalent paths. Where two fragments meet, a constant is per site, and is to be multiplied by both coverages. The adsorbate's atoms vibrate harmonically on a rigid slab, with imaginary modes and those under 50 cm⁻¹ raised to that, which understates the entropy of what is loosely bound.", "°C": [200, 300, 400], "forward": {"rev-vdW-DF2_zero_point_change_to_the_top_eV": -0.08, "rev-vdW-DF2_prefactor_over_the_top_at_300_°C_per_s": "2.9e+13", "log10_rate_constant_per_s": {"rev-vdW-DF2": [10.4, 11.0, 11.5], "r²SCAN+rVV10": [10.4, 11.0, 11.4], "optB88-vdW": [10.3, 11.0, 11.4], "RPBE": [10.8, 11.4, 11.8], "range": [0.5, 0.4, 0.4], "range_without_RPBE": [0.1, 0.0, 0.1]}}, "backward": {"rev-vdW-DF2_zero_point_change_to_the_top_eV": -0.06, "rev-vdW-DF2_prefactor_over_the_top_at_300_°C_per_s": "1.0e+13", "log10_rate_constant_per_s": {"rev-vdW-DF2": [5.9, 7.2, 8.1], "r²SCAN+rVV10": [4.9, 6.4, 7.4], "optB88-vdW": [5.3, 6.7, 7.6], "RPBE": [5.1, 6.6, 7.6], "range": [1.0, 0.8, 0.7], "range_without_RPBE": [1.0, 0.8, 0.7]}}}, "in_rev-vdW-DF2": {"apart": {"MoHCp2*": "Mo to 2 Mo and 5 Si; C to 1 Si (×2); H to 1 Si", "MoCp2*": "Mo to 2 Mo and 5 Si; C to 1 Si (×2)", "H*": "H to 1 Si"}, "along_the_path": {"before": {"eV_against_the_top_on_the_structures_mesh": -0.08, "parting_Mo1–H22_Å": 1.91, "bonded": "Mo to 2 Mo and 5 Si; C to 1 Si (×2); H to 1 Mo"}, "top": {"eV_against_the_top_on_the_structures_mesh": 0.0, "parting_Mo1–H22_Å": 2.54, "bonded": "Mo to 2 Mo and 5 Si; C to 1 Si (×2); H to 1 Mo"}, "after": {"eV_against_the_top_on_the_structures_mesh": -0.12, "parting_Mo1–H22_Å": 3.21, "bonded": "Mo to 2 Mo and 5 Si; C to 1 Si (×2); H to 1 Mo"}}, "at_the_top": {"bonds_to_the_slab_Å": {"Mo1–Si(s)": [2.46, 2.53, 2.56, 2.56, 2.57], "Mo1–Mo(s)": [3.2, 3.26], "C10–Si(s)": [2.1], "C12–Si(s)": [2.08], "H22–Mo(s)": [1.74]}, "own_bonds_Å": {"Mo1–C2": 2.53, "C2–C4": 1.41, "C4–C6": 1.42, "C6–C8": 1.39, "C2–C10": 1.48, "C8–C10": 1.44, "C12–C14": 1.44, "C14–C16": 1.38, "Mo1–C18": 2.53, "C16–C18": 1.43, "Mo1–C20": 2.53, "C12–C20": 1.47, "C18–C20": 1.41}, "bader_charge_e": -0.95, "bader_charges_e": {"Mo1": 0.38, "C2": -0.19, "C4": -0.05, "C6": -0.03, "C8": -0.04, "C10": -0.41, "C12": -0.41, "C14": -0.04, "C16": -0.04, "C18": -0.14, "C20": -0.18}, "work_function_eV": {"clean": 4.59, "with_it": 4.11}, "d_band_centre_of_the_bonded_atoms_when_clean_eV": -0.28, "largest_move_of_a_slab_atom_Å": 0.39, "wavenumbers_cm-1": "230i 75 76 85 89 131 139 150 165 179 190 201 213 229 260 284 396 554 558 580 599 656 693 737 750 767 800 804 807 818 835 839 847 891 902 964 974 990 1003 1049 1060 1062 1073 1093 1103 1233 1241 1292 1303 1358 1361 1386 1398 1461 1461 1770 3049 3076 3098 3104 3105 3115 3121 3125 3142 3145", "structure_Å": "Mo1 0.00 0.00 0.82; C2 -0.78 1.43 2.76; H3 0.18 1.23 3.24; C4 -2.00 0.85 3.14; H5 -2.13 -0.14 3.58; C6 -3.06 1.74 2.86; H7 -4.12 1.54 3.00; C8 -2.53 2.91 2.34; H9 -3.10 3.77 1.99; C10 -1.10 2.76 2.19; H11 -0.40 3.60 2.29; C12 2.90 -1.35 2.12; H13 3.95 -1.05 2.22; C14 2.44 -2.70 2.35; H15 3.02 -3.59 2.13; C16 1.12 -2.66 2.75; H17 0.48 -3.52 2.92; C18 0.71 -1.29 2.89; H19 -0.21 -0.98 3.39; C20 1.80 -0.46 2.54; H21 1.97 0.58 2.79; H22 -2.33 0.97 0.64; Si(s) 0.02 0.00 -1.71; Mo(s) 0.82 -2.45 -1.17; Mo(s) -2.44 0.80 -1.09; Si(s) -1.46 -1.62 -0.31; Si(s) 1.60 1.58 -0.42; Si(s) 2.32 -0.86 0.18; Si(s) -0.82 2.34 0.16"}}, "notes": ["Whatever has over nine atoms other than H is in a wider cell than the rest. Each energy is taken against its own cell's clean slab."], "run_times": ["a search for a fragment's poses with the learned potential PET-MAD (134 atoms): 1,555 s on 16 vCPUs (AMD EPYC).", "a search for a step's saddles with the learned potential PET-MAD (134 atoms): 3,138 s on 16 vCPUs (Intel Xeon).", "rev-vdW-DF2 search for a saddle and its ends in our DFT code, with the learned potential PET-MAD choosing the steps (134 atoms): 1,028 s on 16 vCPUs (AMD EPYC).", "rev-vdW-DF2 relaxation of a slab in our DFT code (112 atoms): 64 s on 16 vCPUs (AMD EPYC).", "rev-vdW-DF2 single point on a slab in our DFT code, with a search for lower electronic states, 3 runs (112 to 134 atoms): 43 to 260 s each on 16 vCPUs (AMD EPYC).", "r²SCAN+rVV10 single point on a slab in our DFT code, with a search for lower electronic states, 2 runs (112 to 134 atoms): 104 to 109 s each on 16 vCPUs (AMD EPYC).", "optB88-vdW single point on a slab in our DFT code, with a search for lower electronic states, 2 runs (112 to 134 atoms): 36 to 40 s each on 16 vCPUs (AMD EPYC).", "RPBE single point on a slab in our DFT code, with a search for lower electronic states, 2 runs (112 to 134 atoms): 31 to 32 s each on 16 vCPUs (AMD EPYC).", "searches for saddles and their ends with a learned potential, and not DFT (134 atoms): 13 s on one shared H100.", "rev-vdW-DF2 force constants of an adsorbate by finite differences in our DFT code, 4 runs (134 atoms): 650 to 1,340 s each on 16 vCPUs (AMD EPYC, Intel Xeon)."]}